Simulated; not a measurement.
{"formula": "K4Au7Ge2", "space_group": "R-3m", "property": "plasma frequency and Fermi velocity", "method": {"name": "r²SCAN", "program": "The DFT code and BoltzTraP2 26.3.1", "known_error": "In our tests on 28 metals, its plasma frequencies missed the measured ones by 13% in the median and were mostly too high, most of all in the magnets Fe and FeSn, at 1.7 and 2.6 times the measured."}, "notes": ["BoltzTraP2 interpolated the bands from 168 irreducible k-points. The sums over the Fermi surface are at 300 K, without spin–orbit coupling. The plasma frequency is Drude's, unscreened. All electrons are taken to have one mean free path λ, which isn't calculated. Correlations that make electrons heavier are left out."], "structure": {"cell": {"a": 6.511, "c": 28.017}, "sites": [["K", "6c", 0, 0, 0.1894], ["K", "6c", 0, 0, 0.3171], ["Au", "3a", 0, 0, 0], ["Au", "18h", 0.1426, 0.8574, 0.0804], ["Ge", "6c", 0, 0, 0.455]], "relaxed_in": "r²SCAN", "starting_structure": "a measured one from the Crystallography Open Database"}, "values": {"plasma_frequency_eV": 2.58, "rms_fermi_velocity_1e5_m_per_s": 5.27, "resistivity_times_mean_free_path_1e-16_ohm_m2": 42.7, "lowest_plasma_frequency_eV": 2.2, "highest_plasma_frequency_eV": 3.2, "resistivity_times_mean_free_path_along_best_axis_1e-16_ohm_m2": 29.7, "resistivity_times_mean_free_path_along_worst_axis_1e-16_ohm_m2": 54.8}, "ground_state": {"method": "r²SCAN", "program": "dft", "energy_above_hull_meV_per_atom": 0, "magnetic_order": "none"}, "notes_on_the_results": {"notes": ["The plasma frequency is 2.20 eV in the ab plane and 3.20 along c, with a root mean square of 2.58. On their own k-mesh, these sums have 0.24 states per eV and atom at the Fermi level.", "The resistivity times λ is 54.8 × 10⁻¹⁶ Ω m² in the ab plane and 29.7 along c, with a harmonic mean of 42.7."]}, "run_times": {"this_property": ["r²SCAN single point with band energies, 5 runs (13 atoms, 196 k-points): from 9 s (bands at 28 k-points) to 30 s (bands at 320 k-points) on 16 vCPUs (AMD EPYC), summing to 1.8 min.", "BoltzTraP2, band interpolation and Boltzmann transport, 3 runs (13 atoms, 4 bands): from 4 s (28 irreducible k-points) to 4 s (168 irreducible k-points) on 4 vCPUs (Intel Xeon), summing to 12 s.", "Together these used 29 vCPU-minutes."]}}